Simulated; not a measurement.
{"formula": "BiTa7O19", "space_group": "P-6c2", "property": "Raman spectrum", "method": {"name": "harmonic modes at Γ, from force constants, Born charges and Raman tensors by perturbation theory in r²SCAN, with Placzek's formula for a powder's areas at 532 nm and 300 K, off resonance", "program": "The DFT code, with our own scripts for the modes, their symmetries and their areas", "known_error": "In our tests on 40 insulators, half of 110 measured Raman lines were met within 1.4%, and nine in ten within 7%; the line of largest area was the one that is measured strongest in 8 of 10 crystals (whose spectra we took from memory), and no efficiency was set against a measured one."}, "notes": ["Strongest means of largest area. Widths aren't calculated, and a narrow line may stand taller.", "Only a few kinds of bond are examined in naming a mode's motion, so it may also stretch others.", "Polar modes are given at their transverse frequencies, with only the Raman area that is scattered within about 15 cm⁻¹ of those. Their longitudinal and oblique waves scatter at other frequencies, and are left out of the lines, the total and the shares.", "The vibrations are calculated without spin–orbit coupling, which can shift them with such heavy atoms.", "The remaining notes are on the crystal's structure and ground state.", "With spin–orbit coupling a gap in r²SCAN is usually too narrow, so it needn't be nearer the real one than the gap without."], "caution": "Some of these results are doubtful; see the notes after them.", "values": {"lines_allowed_by_symmetry": 66, "strongest_line_cm-1": 90, "strongest_line_percent_of_area": 20, "strongest_line_efficiency_1e-9_per_cm_per_sr": 410, "total_efficiency_1e-9_per_cm_per_sr": 2000, "lines": [{"frequency_cm-1": 41, "symmetry": "E″", "area_percent_of_strongest": null, "kinetic_energy_and_motion": "Ta 67%, Bi 24%"}, {"frequency_cm-1": 46, "symmetry": "E′", "area_percent_of_strongest": null, "kinetic_energy_and_motion": "Ta 84%"}, {"frequency_cm-1": 55, "symmetry": "E″", "area_percent_of_strongest": 63, "kinetic_energy_and_motion": "Bi 54%, Ta 45%"}, {"frequency_cm-1": 56, "symmetry": "E″", "area_percent_of_strongest": 2, "kinetic_energy_and_motion": "Ta 94%"}, {"frequency_cm-1": 66, "symmetry": "E′", "area_percent_of_strongest": 4, "kinetic_energy_and_motion": "Bi 67%, Ta 30%"}, {"frequency_cm-1": 90, "symmetry": "E″", "area_percent_of_strongest": 100, "kinetic_energy_and_motion": "Ta 95%"}, {"frequency_cm-1": 130, "symmetry": "E″", "area_percent_of_strongest": 1, "kinetic_energy_and_motion": "Ta 87%"}, {"frequency_cm-1": 135, "symmetry": "E′", "area_percent_of_strongest": "<1", "kinetic_energy_and_motion": "Ta 63%, O 25%"}, {"frequency_cm-1": 152, "symmetry": "E″", "area_percent_of_strongest": 1, "kinetic_energy_and_motion": "Ta 55%, O 38%"}, {"frequency_cm-1": 154, "symmetry": "E′", "area_percent_of_strongest": 35, "kinetic_energy_and_motion": "O 52%, Ta 48%"}, {"frequency_cm-1": 154, "symmetry": "A1′", "area_percent_of_strongest": "<1", "kinetic_energy_and_motion": "Ta 69%, O 31%"}, {"frequency_cm-1": 160, "symmetry": "E′", "area_percent_of_strongest": 21, "kinetic_energy_and_motion": "Ta 58%, O 42%"}, {"frequency_cm-1": 164, "symmetry": "E″", "area_percent_of_strongest": "<1", "kinetic_energy_and_motion": "Ta 62%, O 38%"}, {"frequency_cm-1": 172, "symmetry": "A1′", "area_percent_of_strongest": 13, "kinetic_energy_and_motion": "Ta 80%, O 20%"}, {"frequency_cm-1": 174, "symmetry": "E″", "area_percent_of_strongest": 9, "kinetic_energy_and_motion": "Ta 64%, O 33%"}, {"frequency_cm-1": 176, "symmetry": "E′", "area_percent_of_strongest": "<1", "kinetic_energy_and_motion": "O 68%, Ta 31%"}, {"frequency_cm-1": 182, "symmetry": "E′", "area_percent_of_strongest": 13, "kinetic_energy_and_motion": "O 64%, Ta 35%"}, {"frequency_cm-1": 191, "symmetry": "A1′", "area_percent_of_strongest": "<1", "kinetic_energy_and_motion": "O 98%"}, {"frequency_cm-1": 202, "symmetry": "E′", "area_percent_of_strongest": "<1", "kinetic_energy_and_motion": "O 70%, Ta 30%"}, {"frequency_cm-1": 217, "symmetry": "E″", "area_percent_of_strongest": "<1", "kinetic_energy_and_motion": "O 89%"}, {"frequency_cm-1": 220, "symmetry": "E′", "area_percent_of_strongest": "<1", "kinetic_energy_and_motion": "O 53%, Ta 47%"}, {"frequency_cm-1": 222, "symmetry": "A1′", "area_percent_of_strongest": 23, "kinetic_energy_and_motion": "O 58%, Ta 42%"}, {"frequency_cm-1": 240, "symmetry": "E″", "area_percent_of_strongest": 1, "kinetic_energy_and_motion": "O 97%"}, {"frequency_cm-1": 241, "symmetry": "A1′", "area_percent_of_strongest": 9, "kinetic_energy_and_motion": "O 50%, Ta 50%"}, {"frequency_cm-1": 256, "symmetry": "E′", "area_percent_of_strongest": "<1", "kinetic_energy_and_motion": "O 52%, Ta 47%"}, {"frequency_cm-1": 267, "symmetry": "E′", "area_percent_of_strongest": "<1", "kinetic_energy_and_motion": "O 58%, Ta 42%"}, {"frequency_cm-1": 275, "symmetry": "E″", "area_percent_of_strongest": "<1", "kinetic_energy_and_motion": "O 83%, Ta 17%"}, {"frequency_cm-1": 285, "symmetry": "E″", "area_percent_of_strongest": "<1", "kinetic_energy_and_motion": "O 59%, Ta 41%"}, {"frequency_cm-1": 293, "symmetry": "E′", "area_percent_of_strongest": "<1", "kinetic_energy_and_motion": "O 79%, Ta 20%"}, {"frequency_cm-1": 304, "symmetry": "E″", "area_percent_of_strongest": 6, "kinetic_energy_and_motion": "O 75%, Ta 24%"}, {"frequency_cm-1": 310, "symmetry": "A1′", "area_percent_of_strongest": 12, "kinetic_energy_and_motion": "O 79%, Ta 21%"}, {"frequency_cm-1": 310, "symmetry": "E′", "area_percent_of_strongest": 18, "kinetic_energy_and_motion": "O 95%"}, {"frequency_cm-1": 321, "symmetry": "E′", "area_percent_of_strongest": 1, "kinetic_energy_and_motion": "O 80%, Ta 20%"}, {"frequency_cm-1": 323, "symmetry": "E′", "area_percent_of_strongest": 4, "kinetic_energy_and_motion": "O 83%, Ta 16%"}, {"frequency_cm-1": 325, "symmetry": "E″", "area_percent_of_strongest": 1, "kinetic_energy_and_motion": "O 79%, Ta 21%"}, {"frequency_cm-1": 349, "symmetry": "A1′", "area_percent_of_strongest": 5, "kinetic_energy_and_motion": "O 98%"}, {"frequency_cm-1": 349, "symmetry": "E′", "area_percent_of_strongest": 2, "kinetic_energy_and_motion": "O 76%, Ta 24%"}, {"frequency_cm-1": 356, "symmetry": "E′", "area_percent_of_strongest": "<1", "kinetic_energy_and_motion": "O 89%"}, {"frequency_cm-1": 357, "symmetry": "E″", "area_percent_of_strongest": 10, "kinetic_energy_and_motion": "O 97%"}, {"frequency_cm-1": 375, "symmetry": "E′", "area_percent_of_strongest": 2, "kinetic_energy_and_motion": "O 94%"}, {"frequency_cm-1": 384, "symmetry": "E″", "area_percent_of_strongest": 11, "kinetic_energy_and_motion": "O 95%"}, {"frequency_cm-1": 394, "symmetry": "E′", "area_percent_of_strongest": "<1", "kinetic_energy_and_motion": "O 95%"}, {"frequency_cm-1": 412, "symmetry": "A1′", "area_percent_of_strongest": 2, "kinetic_energy_and_motion": "O 96%"}, {"frequency_cm-1": 433, "symmetry": "A1′", "area_percent_of_strongest": 2, "kinetic_energy_and_motion": "O 79%, Ta 21%"}, {"frequency_cm-1": 466, "symmetry": "E″", "area_percent_of_strongest": 1, "kinetic_energy_and_motion": "O 98%; stretches Ta–O"}, {"frequency_cm-1": 477, "symmetry": "A1′", "area_percent_of_strongest": 2, "kinetic_energy_and_motion": "O 95%"}, {"frequency_cm-1": 479, "symmetry": "E″", "area_percent_of_strongest": "<1", "kinetic_energy_and_motion": "O 98%; stretches Ta–O"}, {"frequency_cm-1": 492, "symmetry": "E′", "area_percent_of_strongest": "<1", "kinetic_energy_and_motion": "O 98%; stretches Ta–O"}, {"frequency_cm-1": 493, "symmetry": "E′", "area_percent_of_strongest": "<1", "kinetic_energy_and_motion": "O 98%; stretches Ta–O"}, {"frequency_cm-1": 524, "symmetry": "E″", "area_percent_of_strongest": 42, "kinetic_energy_and_motion": "O 99%; stretches Ta–O"}, {"frequency_cm-1": 556, "symmetry": "E′", "area_percent_of_strongest": 3, "kinetic_energy_and_motion": "O 99%; stretches Ta–O"}, {"frequency_cm-1": 558, "symmetry": "A1′", "area_percent_of_strongest": 5, "kinetic_energy_and_motion": "O 97%"}, {"frequency_cm-1": 573, "symmetry": "E″", "area_percent_of_strongest": 16, "kinetic_energy_and_motion": "O 99%; stretches Ta–O"}, {"frequency_cm-1": 611, "symmetry": "E′", "area_percent_of_strongest": 16, "kinetic_energy_and_motion": "O 99%; stretches Ta–O"}, {"frequency_cm-1": 632, "symmetry": "A1′", "area_percent_of_strongest": "<1", "kinetic_energy_and_motion": "O 100%; stretches Ta–O"}, {"frequency_cm-1": 652, "symmetry": "E″", "area_percent_of_strongest": "<1", "kinetic_energy_and_motion": "O 99%; stretches Ta–O"}, {"frequency_cm-1": 653, "symmetry": "E″", "area_percent_of_strongest": 3, "kinetic_energy_and_motion": "O 99%; stretches Ta–O"}, {"frequency_cm-1": 675, "symmetry": "E′", "area_percent_of_strongest": "<1", "kinetic_energy_and_motion": "O 99%; stretches Ta–O"}, {"frequency_cm-1": 679, "symmetry": "E′", "area_percent_of_strongest": 18, "kinetic_energy_and_motion": "O 99%; stretches Ta–O"}, {"frequency_cm-1": 701, "symmetry": "E″", "area_percent_of_strongest": "<1", "kinetic_energy_and_motion": "O 99%; stretches Ta–O"}, {"frequency_cm-1": 706, "symmetry": "E″", "area_percent_of_strongest": 1, "kinetic_energy_and_motion": "O 99%; stretches Ta–O"}, {"frequency_cm-1": 841, "symmetry": "A1′", "area_percent_of_strongest": 1, "kinetic_energy_and_motion": "O 99%; stretches Ta–O"}, {"frequency_cm-1": 880, "symmetry": "E′", "area_percent_of_strongest": "<1", "kinetic_energy_and_motion": "O 100%; stretches Ta–O"}, {"frequency_cm-1": 881, "symmetry": "E′", "area_percent_of_strongest": 7, "kinetic_energy_and_motion": "O 100%; stretches Ta–O"}, {"frequency_cm-1": 920, "symmetry": "E″", "area_percent_of_strongest": "<1", "kinetic_energy_and_motion": "O 100%; stretches Ta–O"}, {"frequency_cm-1": 922, "symmetry": "E″", "area_percent_of_strongest": 1, "kinetic_energy_and_motion": "O 100%; stretches Ta–O"}], "optical_modes_by_where_symmetry_allows_them": {"Raman": "13A1′ + 26E″", "infrared": "13A2″", "Raman and infrared": "27E′", "neither Raman nor infrared": "12A1″ + 15A2′"}, "mean_electronic_permittivity": 5.46}, "structure": {"cell": {"a": 6.226, "c": 20.055}, "sites": [["Bi", "2a", 0, 0, 0], ["Ta", "2c", "1/3", "2/3", 0], ["Ta", "12l", 0.0266, 0.3341, 0.1564], ["O", "4g", 0, 0, 0.134], ["O", "4h", "1/3", "2/3", 0.1669], ["O", "6k", 0.0437, 0.2922, 0.25], ["O", "12l", 0.0991, 0.3832, 0.0571], ["O", "12l", 0.4209, 0.0875, 0.6537]], "relaxed_in": "r²SCAN", "starting_structure": "a measured one from the Crystallography Open Database"}, "ground_state": {"method": "r²SCAN", "program": "dft", "energy_above_hull_meV_per_atom": 0, "magnetic_order": "none"}, "notes_on_the_results": {"notes": ["Its lines under 50 cm⁻¹ aren't counted among the strongest, in the shares or in the efficiencies. They lie close to the laser's own line, and their areas go nearly as the inverse square of an unsure frequency. As calculated, and in percent of the strongest line above 50 cm⁻¹, those areas are 3 at 41 and under 1 at 46 cm⁻¹.", "For the three strongest lines above 50 cm⁻¹, the sites with at least 15% of the kinetic energy are: Ta2 (73%) and Ta1 (23%) in the E″ line at 90 cm⁻¹; Bi (54%) and Ta2 (42%) in the E″ line at 55 cm⁻¹; O4 (68%) in the E″ line at 524 cm⁻¹. An element's sites are numbered in the structure's order.", "A separate calculation of its harmonic spectrum, by frozen waves, found no imaginary mode at its own wavevectors.", "The remaining notes are on the crystal's structure and ground state.", "The ground state's band edges weren't searched for again with spin–orbit coupling, so its gap with that may be too wide.", "Without spin–orbit coupling, a wide gap in r²SCAN of an oxide of Bi is typically within about 10% of the measured edge of absorption."]}, "run_times": {"this_property": ["r²SCAN DFPT Γ-point phonons, permittivity and Born charges with their ground state (54 atoms, 32 k-points, further k-points of its own for the field's response): 8.1 min on 16 vCPUs (AMD EPYC).", "r²SCAN DFPT Raman tensors and χ⁽²⁾ with their ground state (54 atoms, 9 k-points, 32-point k-mesh for the density and further k-points of its own for the field's response): 5.9 min on 16 vCPUs (AMD EPYC).", "Together these used 3.7 vCPU-hours."]}}